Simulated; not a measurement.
{"formula": "AgCo3(HPO4)2(PO4)", "space_group": "C2/c", "property": "magnetic ground state among collinear orders", "method": {"name": "r²SCAN+U (U = 2.3 eV on Co)", "program": "dft", "known_error": "On oxides and halides with a U in our tests, it told rightly whether a magnet has a net moment or is an antiferromagnet in 158 of 184, missed measured ordered moments by 0.3 μB on average, and gave an order to 10 of 11 that really have none. Its competing phases and elements may have used any of our builds. Put on one zero, their energies agreed within 0.13 meV per atom in nine of ten, but about one magnetic run in fifty ended in another state."}, "notes": ["The moments are spins alone, and a site's is that within a sphere whose radius is about 0.4 of its atom's shortest bond.", "A label such as Co1 counts that element's sites, in the structure's order.", "In our tests on oxides, the gap in r²SCAN with a U missed measured ones by 0.5 eV on average, and was about as often too wide as too narrow."], "caution": "Some of these results are doubtful; see the notes after them.", "structure": {"cell": {"a": 11.969, "b": 12.201, "c": 6.513, "beta": 114.28}, "sites": [["Ag", "4e", 0, 0.0415, 0.25], ["Co", "4e", 0, 0.7221, 0.25], ["Co", "8f", 0.2118, 0.1634, 0.6217], ["H", "8f", 0.1171, 0.4905, 0.8107], ["P", "4e", 0, 0.3191, 0.25], ["P", "8f", 0.2195, 0.1122, 0.1107], ["O", "8f", 0.0354, 0.2451, 0.4625], ["O", "8f", 0.1076, 0.3934, 0.2678], ["O", "8f", 0.1405, 0.4072, 0.8438], ["O", "8f", 0.1564, 0.1727, 0.8867], ["O", "8f", 0.161, 0, 0.1028], ["O", "8f", 0.2162, 0.1802, 0.3046]], "relaxed_in": "r²SCAN+U (U = 2.3 eV on Co)", "starting_structure": "a measured one from the Crystallography Open Database"}, "values": {"magnetic_order": "ferrimagnetic", "kind_of_order_is_decided_in_this_method": false, "net_moment_μB_per_formula_unit": 3.0, "magnetisation_T": 0.16, "site_moments_μB": {"Co1": 2.67, "Co2": [2.63, -2.63], "O1": [0.05, 0.0], "O4": [0.04, 0.0], "O6": [0.05, -0.05]}, "list_of_orders": [{"order": "spins opposed in none of the Co2–Co2 pairs at 3.00 Å, none of the Co1–Co2 pairs at 3.29 Å, all at 4.19 Å, half of the Co2–Co2 pairs at 5.15 Å and all of the Co1–Co1 pairs at 5.55 Å", "energy_meV_per_magnetic_atom": -2.5}, {"order": "spins opposed in none of the Co2–Co2 pairs at 3.00 Å, half of the Co1–Co2 pairs at 3.29 Å, half at 4.19 Å, all of the Co2–Co2 pairs at 5.15 Å and all of the Co1–Co1 pairs at 5.55 Å", "energy_meV_per_magnetic_atom": -1.9}, {"order": "the ground state's order (spins opposed in none of the Co2–Co2 pairs at 3.00 Å, half of the Co1–Co2 pairs at 3.29 Å, half at 4.19 Å, all of the Co2–Co2 pairs at 5.15 Å and none of the Co1–Co1 pairs at 5.55 Å)", "energy_meV_per_magnetic_atom": -1.8}, {"order": "parallel spins", "energy_meV_per_magnetic_atom": 0}, {"order": "spins opposed in all of the Co2–Co2 pairs at 3.00 Å, half of the Co1–Co2 pairs at 3.29 Å, half at 4.19 Å, none of the Co2–Co2 pairs at 5.15 Å and all of the Co1–Co1 pairs at 5.55 Å", "energy_meV_per_magnetic_atom": 0.8}]}, "ground_state": {"method": "r²SCAN+U", "program": "dft", "energy_above_hull_meV_per_atom": 0}, "notes_on_the_results": {"notes": ["By their coarse meshes of k-points, the list's energies can be several meV off.", "The magnetic order is undecided, since the lowest states are too close to rank with confidence. One of them has opposed spins and no net moment, and the values are for another. Spins are parallel out to 3.00 Å, and opposed in half of the Co1–Co2 pairs at 3.29 Å and in half at 4.19 Å.", "No state is clearly lower than this one, of those found from 20 collinear starts. The list's distances and energies, per Co, are from rougher runs with fewer k-points, on the structure relaxed from parallel spins. With the full k-points, and relaxed only where that promised a gain, this state lies 1.8 meV per Co below parallel spins. Relaxing this order promised next to no gain, so its structure is the one to which the parallel start relaxed. The list leaves out further states, from −1.0 up.", "The electrons with a U may settle in several states, and this is the lowest that a search found in this cell."]}}